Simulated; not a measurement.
{"formula": "Ba3Bi2TeO9", "space_group": "P-3c1", "property": "relaxed structure and ground state", "method": {"name": "vdW-DF2", "program": "VASP 6.6.1", "in_general": "The crystal is relaxed with density functional theory in VASP, a plane-wave PAW code, using vdW-DF2, a nonlocal van der Waals functional, with spin. DFT starts from a learned potential's guess (PET-MAD or PET-OMat) where that lies near the starting structure, and from the starting structure too where the guess goes far. A few collinear magnetic orders are tried wherever a moment survives, and the relaxation keeps the starting symmetry unless such an order lowers it. All this is at 0 K, for perfectly ordered crystals, without zero-point energy, spin–orbit coupling or a Hubbard U. VASP gives the energies, forces and stresses, and our own optimiser moves the atoms and the cell, with the stress corrected for the finite cutoff.", "caveats": ["Spin–orbit coupling, which is left out, may narrow this gap. In our tests on 266 insulators with bismuth, pooled over methods from PBE and r²SCAN to hybrids and G₀W₀, it took 0.45 eV off the gap in the median, and up to 1.7."]}, "structure": {"cell": {"a": 6.374, "c": 15.24}, "sites": [["Ba", "2a", 0, 0, 0.25], ["Ba", "4d", "1/3", "2/3", 0.0816], ["Bi", "4d", "1/3", "2/3", 0.3318], ["Te", "2b", 0, 0, 0], ["O", "6f", 0.4367, 0, 0.25], ["O", "12g", 0.0713, 0.2872, 0.9247]], "relaxed_in": "vdW-DF2", "starting_structure": "a measured one from the Crystallography Open Database", "before_relaxation": {"space_group": "P-3c1", "cell": {"a": 6.183, "c": 14.864}, "sites": [["Ba", "2a", 0, 0, 0.25], ["Ba", "4d", "1/3", "2/3", 0.081], ["Bi", "4d", "1/3", "2/3", 0.3314], ["Te", "2b", 0, 0, 0], ["O", "6f", 0.4543, 0, 0.25], ["O", "12g", 0.0866, 0.2882, 0.926]]}}, "values": {"volume_Å3_per_atom": 17.87, "density_g_per_cm3": 6.82, "formation_energy_eV_per_atom": -2.136, "band_gap_eV": 1.98, "least_direct_gap_eV": 2.02, "magnetic_order": "none"}, "measured": ["Measured at an unlisted temperature: a = 6.183 Å and c = 14.864 Å (Park and Woodward, International Journal of Inorganic Materials 2, 153, 2000; COD 1521722). The relaxed volume is 9.0% larger. In the measured cell, the relaxed fractional coordinates put every atom within 0.11 Å of its measured place."], "notes_on_the_results": {"notes": ["Relaxed Ba₃Bi₂TeO₉: space group P-3c1, 30 atoms in the primitive cell, 17.87 Å³ per atom, 6.82 g/cm³", "Neighbours: Ba1 has 9 O (3 at 2.78 and 6 at 3.13 Å) [3 more O at 3.59 Å]. Ba2 has 9 O (3 at 2.74, 3 at 3.18 and 3 at 3.21 Å) [3 more O at 3.66 Å]. Bi has 6 O (3 at 2.26 and 3 at 2.57 Å). Te has 6 O at 2.01 Å [TeO₆ octahedron]. O1 has 2 Bi at 2.26 Å (159° apart) and 3 Ba (1 at 2.78 and 2 at 3.18 Å). O2 has 1 Te at 2.01 Å, 1 Bi at 2.57 Å and 3 Ba (1 at 2.74, 1 at 3.13 and 1 at 3.21 Å). The shortest Ba–Bi distance is 3.81 Å.", "Formation energy: −2.136 eV per atom, from bcc Ba (space group Im-3m), rhombohedral Bi (space group R-3m), trigonal Te (space group P3_121) and O₂ molecules.", "Magnetism: no moments survive from a start with parallel spins.", "Band gap (vdW-DF2): 1.98 eV, indirect, from a point near k = (0.01, 0.24, 0.12) to a point near k = (0, 0.35, 0.31). At their nearest, the two edges' k-points lie 0.15 Å⁻¹ apart. The least direct gap is 2.02 eV, at a point near k = (0.01, 0.31, 0.31). Spin–orbit coupling, which is left out, may narrow this gap. In our tests on 266 insulators with bismuth, pooled over methods from PBE and r²SCAN to hybrids and G₀W₀, it took 0.45 eV off the gap in the median, and up to 1.7. Here k is in the reciprocal axes of the conventional cell."]}, "run_times": {"this_calculation": ["VASP, vdW-DF2 single point, 2 runs (30 atoms): 2.2 min (9 k-points, spin-polarised, light settings) and 3.5 min (50 k-points) on 32 vCPUs (AMD EPYC).", "The learned potential PET-OMat, finite-difference Hessian to precondition DFT's relaxation (30 atoms): 16 s on 4 vCPUs (AMD EPYC).", "VASP, vdW-DF2 relaxation (30 atoms, 9 k-points, 4 steps): 4.2 min on 32 vCPUs (AMD EPYC).", "VASP, vdW-DF2 single point with band energies (30 atoms, 36 k-points, bands at 145 k-points): 22 min on 32 vCPUs (AMD EPYC).", "Together these used 17 vCPU-hours."]}}